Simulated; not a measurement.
{"formula": "Rb2CoPu3O12", "space_group": "R-3m", "property": "refractive index and optical absorption", "method": {"name": "r²SCAN by independent particles, moved to HSE06's gap, without excitons, local fields, phonons or spin–orbit coupling", "program": "dft", "known_error": "In our test on pyrite, in which so large a shift was set by d levels, this method put the edge of absorption over 1 eV too high."}, "notes": ["Spin–orbit coupling, which is left out, splits a partly filled f shell, and may change the gap and this spectrum markedly.", "The onsets share the error of HSE06's gap. We have no test on such magnets, and in our tests on four magnetic dioxides of actinides HSE06 missed the measured gap by 0.3 eV on average.", "Coordinates of k are in the reciprocal axes of the conventional cell.", "The remaining notes are on the crystal's structure and ground state.", "A partly filled 5f shell has several states in r²SCAN, and a calculation can end in one that is up to 0.1 eV per atom above the lowest, with another gap and another ranking of the magnetic orders.", "r²SCAN puts the filled 5f levels of plutonium too high and the empty ones too low, so the real gap may be much wider than r²SCAN's, as it was by 1.5 to 2 eV in our tests of three dioxides.", "With spin–orbit coupling a gap in r²SCAN is usually too narrow, so it needn't be nearer the real one than the gap without.", "r²SCAN can choose the wrong magnetic order, or give one to a crystal that really has none."], "caution": "Some of these results are doubtful; see the notes after them.", "structure": {"cell": {"a": 7.748, "c": 16.879}, "sites": [["Rb", "6c", 0, 0, 0.3692], ["Co", "3a", 0, 0, 0], ["Pu", "9d", 0.5, 0, 0.5], ["O", "18h", 0.1169, 0.8831, 0.9392], ["O", "18h", 0.1283, 0.8717, 0.2001]], "relaxed_in": "r²SCAN", "starting_structure": "a calculated one from the Alexandria database"}, "values": {"refractive_index_at_long_wavelengths": 2.29, "electronic_permittivity": 5.24, "refractive_index_at_589_nm": 2.48, "refractive_index_at_589_nm_by_polarisation": {"across c": 2.47, "along c": 2.5}, "birefringence_at_long_wavelengths": 0.124, "birefringence_at_589_nm": 0.166, "abbe_number": null, "onset_of_direct_absorption_at_1_per_μm_eV": 2.52, "onset_above_band_gap_eV": 0.21, "onset_of_direct_absorption_at_10_per_μm_eV": 2.87, "direct_absorption_at_589_nm_per_μm": 0, "efficiency_of_an_ideal_solar_cell_0.5_μm_thick_by_direct_absorption_percent": 12.0}, "ground_state": {"method": "r²SCAN", "program": "dft", "energy_above_hull_meV_per_atom": 101, "magnetic_order": "ferrimagnetic"}, "notes_on_the_results": {"notes": ["The shift to HSE06's gap, of 1.80 eV, is probably set by d or f levels. It would then be false for the other transitions, and this spectrum far from the real one.", "Every transition is moved up by 1.80 eV, which makes the least direct gap 2.31 eV, as in HSE06. That is also its band gap.", "The transition across r²SCAN's least direct gap, at the zone-boundary point k = (0, 0, 1.5), is forbidden or nearly so: its Kane energy 2|p|²/m is under 0.01 eV. No transition at that point up to 3.0 eV higher has a mean Kane energy of 1 eV.", "Some polarisation reaches 1 per μm at 2.39 eV, and at 2.76 eV all of them do, a spread of 0.36 eV. By axis, it is first reached at 2.55 eV across c and 2.41 eV along c. In between, the strongest absorption falls back to 1.9 per μm, at 2.58 eV.", "Up to 9 eV, the mean ε₂, smoothed by 0.1 eV, has peaks of 5.5 at 4.2 eV and 5.1 at 6.9 eV.", "The mean index rises by 0.2361 from 656 to 486 nm, for an Abbe number of 6.3, which doesn't count, since the crystal absorbs at or near those wavelengths.", "Sunlight (AM1.5G) offers 8.9 mA/cm² above the band gap of 2.31 eV, of which a film 500 nm thick on a mirror, with no reflection at its front, absorbs 6.5. With only the radiative loss of a perfect absorber with that gap, a film's efficiency would be 12.0%. That is as uncertain as the absorption near the edge.", "The shift exceeds the gap that it corrects, so the strength of the absorption near the edge is uncertain. Where that absorption is strong, the index is uncertain too, even at long wavelengths. In a magnet one shift for all transitions is crude, and those within an ion's own shell, which colour many such crystals, are missing. Its magnetic order, with its orbitals, has less symmetry than the given structure, and so adds to any difference between polarisations. Domains, or warmth, would average that part out. With Pu, spin–orbit coupling could lower the edge by anything from almost nothing to about 1.2 eV, and no value from this spectrum is corrected for that. If p, d or f levels of Pu form a band edge, spin–orbit coupling mixes them, which can brighten a weak or forbidden transition, though not one that parity forbids, and can shrink the spread between polarisations. r²SCAN misplaces the f levels of Pu, so the transitions from or to them are unreliable.", "The order of its spins splits polarisations that the given structure makes alike, so the spread of the onsets is unsure, and the birefringence may owe something to that order.", "If this gap lies between the filled and the empty d levels of Co, HSE06 may overstate it, since in pyrite it sets such levels over 1 eV farther apart than GW does (Zhang and Jiang, 2021, Front. Chem. 9, 747972). The onsets would then be too high, and the index too low.", "The remaining notes are on the crystal's structure and ground state.", "The ground state's moments on plutonium are the spins alone, without the orbital moments that spin–orbit coupling brings. The real moments on plutonium, and their order, may be quite different, or they may vanish.", "In its magnetic order, a distortion strains the crystal by up to 1.2% and shifts atoms by up to 0.08 Å, which is averaged out in the structure that is given."]}, "run_times": {"this_property": ["HSE06 single point with band energies, 2 runs (18 atoms, 3×3×3 k-mesh, bands at 7 k-points, spin-polarised): 5.5 to 11 min each on 16 vCPUs (Intel Xeon).", "PBEsol+U single point, 2 runs (18 atoms, 2×2×2 k-mesh, spin-polarised): 29 to 74 s each on 4 vCPUs (Intel Xeon).", "PBEsol+U search for the lowest filling of the orbitals (18 atoms, 2×2×2 k-mesh, spin-polarised, light settings): 1.7 min on 4 vCPUs (AMD EPYC).", "r²SCAN single point with independent-particle optics, 2 runs (18 atoms, 135 k-points, spin-polarised): 2.7 min (1 k-point for the optics, 66 empty bands) and 23 min (101 empty bands, k·p interpolation between the k-points) on 16 vCPUs (Intel Xeon).", "Together these used 11 vCPU-hours."]}}